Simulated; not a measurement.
{"formula": "Ge(PO4)F", "space_group": "Pnma", "property": "band gap under pressure", "method": {"name": "r²SCAN, from cells of slightly less and more volume with the shape and atoms relaxed, at 0 K", "program": "dft", "known_error": "In our tests of r²SCAN on nine mostly stiff crystals without moments, the gap's dE/d ln V was on average 1.0 eV from the measured one and its dE/dP 7 meV per GPa, though a soft crystal's error per GPa can be many times that."}, "notes": ["The remaining notes are on the crystal's structure and ground state.", "The gap in r²SCAN is typically 20 to 30% too narrow, by our tests."], "values": {"gap_slope_with_pressure_meV_per_GPa": 74.6, "gap_slope_with_log_volume_eV": -6.42, "least_direct_gap_slope_with_log_volume_eV": -6.42, "hydrostatic_bulk_modulus_GPa": 86.0}, "structure": {"cell": {"a": 7.194, "b": 6.029, "c": 7.07}, "sites": [["Ge", "4c", 0.127, 0.25, 0.2471], ["P", "4c", 0.3718, 0.25, 0.6191], ["O", "4c", 0.0514, 0.25, 0.9986], ["O", "4c", 0.1985, 0.25, 0.4945], ["O", "8d", 0.13, 0.5514, 0.2538], ["F", "4c", 0.3785, 0.25, 0.1622]], "relaxed_in": "r²SCAN", "starting_structure": "a guess, made by putting other elements into another crystal's structure, and relaxing or resizing it with learned potentials"}, "ground_state": {"method": "r²SCAN", "program": "dft", "energy_above_hull_meV_per_atom": 0, "band_gap_eV": 4.23, "magnetic_order": "none"}, "notes_on_the_results": {"notes": ["With 2% less and more volume (steps of 0.02 in ln V), and the shape and atoms relaxed, the pressure changes by +1.81 and −1.63 GPa, which is a bulk modulus of 86.0 GPa. Each 1% of volume changes a by 0.24%, b by 0.09% and c by 0.68%.", "The r²SCAN gap changes by +127 meV when squeezed and by −130 meV when stretched, so dE/d ln V is −6.42 eV and dE/dP is 74.6 meV per GPa.", "The gap stays direct, so the least direct gap has nearly the same slope."]}, "run_times": {"this_property": ["r²SCAN relaxation in a fixed cell, 6 runs (28 atoms, 128 k-points): from 14 s (2 steps) to 28 s (5 steps) on 16 vCPUs (AMD EPYC), summing to 2.1 min.", "r²SCAN single point with band energies, 3 runs (28 atoms, 36 k-points): from 9 s (bands at 47 k-points) to 15 s (bands at 46 k-points) on 16 vCPUs (AMD EPYC), summing to 38 s.", "Together these used 43 vCPU-minutes."]}}